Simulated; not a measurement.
{"formula": "Rb3ICl2", "space_group": "P-3m1", "property": "Bader charges", "method": {"name": "r²SCAN+rVV10, with Bader's analysis of the density", "program": "our DFT code", "known_error": "In our tests on over 100 crystals, our DFT code's and VASP's mean charges of an element differed by 0.01 e in the median, and by about 0.3 e at most, in perchlorates, where our DFT code's match a calculation with all the electrons."}, "notes": ["A Bader charge is not an oxidation state: in a salt it's usually smaller, and in an alloy it also counts how the atoms share the space.", "Our own script averages the atoms' charges, and gives any maximum of the density on a bond between two like atoms of a non-metal or metalloid to those atoms.", "The values leave out spin–orbit coupling.", "The remaining notes are on the crystal's structure and ground state.", "The gap of a halide in r²SCAN+rVV10 is typically 25 to 35% too narrow, by our tests.", "With spin–orbit coupling a gap in r²SCAN+rVV10 is usually too narrow, so it needn't be nearer the real one than the gap without."], "structure": {"cell": {"a": 4.799, "c": 11.776}, "sites": [["Rb", "1a", 0, 0, 0], ["Rb", "2d", "1/3", "2/3", 0.3059], ["I", "1b", 0, 0, 0.5], ["Cl", "2d", "1/3", "2/3", 0.8473]], "relaxed_in": "r²SCAN+rVV10", "starting_structure": "a calculated one from the Open Quantum Materials Database"}, "values": {"mean_charges_e": {"Rb": 0.84, "I": -0.81, "Cl": -0.86}, "mean_basin_volumes_Å3": {"Rb": 29.5, "I": 60.4, "Cl": 40.9}}, "ground_state": {"method": "r²SCAN+rVV10", "program": "our DFT code", "energy_above_hull_meV_per_atom": 15, "magnetic_order": "none"}, "run_times": {"this_property": ["Our DFT code, r²SCAN+rVV10 single point with Bader charges (6 atoms, 243 k-points): 15 s on 4 vCPUs (Intel Xeon)."]}}